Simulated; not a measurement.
{"formula": "Sr8PtAgAu2", "space_group": "P2/m", "property": "electric field gradients and quadrupole couplings", "method": {"name": "r²SCAN", "program": "dft", "known_error": "These runs use's own PAW data, which differ from the ground state's."}, "notes": ["The gradients are for atoms at rest. Vzz is the tensor's principal value of largest size. A coupling is the size of eQVzz/h, for the isotope's tabulated quadrupole moment Q (Stone, IAEA, INDC(NDS)-0833, 2021). A site's number counts its element's sites in the structure's order.", "Spin–orbit coupling is left out, which can move the gradients at and beside Pt and Au. In our tests it moved some heavy elements' by next to nothing, and Bi's in Bi₂Se₃ by over half.", "We haven't compared a gradient at Pt with measurement, so the known error doesn't cover it."], "caution": "Some of these results are doubtful; see the notes after them.", "structure": {"cell": {"a": 7.256, "b": 9.106, "c": 7.492, "beta": 90.18}, "sites": [["Sr", "2m", 0.2603, 0, 0.6835], ["Sr", "2n", 0.2734, 0.5, 0.6675], ["Sr", "4o", 0.2291, 0.2366, 0.1731], ["Pt", "1a", 0, 0, 0], ["Ag", "1b", 0, 0.5, 0], ["Au", "2l", 0.5, 0.2446, 0.5]], "relaxed_in": "r²SCAN", "starting_structure": "a calculated one from the Alexandria database"}, "values": {"sites": {"Sr1": {"Vzz_1e21_V_per_m2": -5.19, "asymmetry": 0.92, "isotope": "87Sr", "quadrupole_coupling_size_MHz": 38.3, "highest_NQR_line_MHz": 5.92}, "Sr2": {"Vzz_1e21_V_per_m2": 4.83, "asymmetry": 0.51, "isotope": "87Sr", "quadrupole_coupling_size_MHz": 35.6, "highest_NQR_line_MHz": 5.81}, "Sr3": {"Vzz_1e21_V_per_m2": 4.88, "asymmetry": 0.95, "isotope": "87Sr", "quadrupole_coupling_size_MHz": 36.0, "highest_NQR_line_MHz": 5.53}, "Pt": {"Vzz_1e21_V_per_m2": -2.33, "asymmetry": 0.23}, "Ag": {"Vzz_1e21_V_per_m2": 0.94, "asymmetry": 0.85}, "Au": {"Vzz_1e21_V_per_m2": -2.8, "asymmetry": 0.28, "Vzz_axis": "at 81° to its shortest bond (to Sr)", "isotope": "197Au", "quadrupole_coupling_size_MHz": 37.0, "highest_NQR_line_MHz": 18.7}}}, "ground_state": {"method": "r²SCAN", "program": "dft", "energy_above_hull_meV_per_atom": 21, "magnetic_order": "none"}, "notes_on_the_results": {"notes": ["At Au, a coarser mesh of k-points changes the gradient by 9%.", "By Löwdin's projections in the DFT code, Au's d orbitals hold 9.69 electrons, and dxy + dx²−y² − (dxz + dyz)/2 − dz² is 0.00, with z along the axis of Vzz. These counts move charge from anions to cations, so they compare only between sites with like neighbours, and to about 0.03 electron. A positive imbalance makes Vzz more positive, but uneven p orbitals, which aren't counted, often outweigh it.", "The gradient at Pt is what is left of large parts that cancel.", "The gradient at Au is less sure than the known error says. Those of linear gold(I) were 11 to 38% too small, and those of square-planar gold(III) up to 1.9 mm/s off, most of all where the measured one is near zero.", "At Sr1, Sr2, Sr3, Pt and Ag, a coarser mesh of k-points may change the gradient by up to a quarter, or by 0.04 × 10²¹ V/m² where it is small.", "Where the asymmetry is near 1, Vzz's sign and axis say little."]}, "run_times": {"this_property": ["r²SCAN single point with electric field gradients (12 atoms, 360 k-points): 1.7 min on 4 vCPUs (Intel Xeon).", "r²SCAN single point with electric field gradients on a coarser k-mesh as a check (12 atoms, 200 k-points): 90 s on 4 vCPUs (Intel Xeon).", "r²SCAN single point (12 atoms, 200 k-points): 28 s on 16 vCPUs (AMD EPYC).", "Together these used 20 vCPU-minutes."]}}